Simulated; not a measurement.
{"formula": "Ti9ZnGa2", "space_group": "P4/mmm", "property": "orbital make-up of the electronic states", "method": {"name": "r²SCAN, with Löwdin's projections of the states", "program": "our DFT code", "known_error": "In our tests on 61 crystals, our DFT code and VASP agreed within 0.05 eV on a centre and 1 point on a share nine times in ten, but another choice of orbitals often changes a share by 10 to 60% of itself, and typically moves a centre by 0.1 eV, or by 0.3 for an early metal's d and 0.7 for a metal's p."}, "notes": ["Our DFT code projects the states on free atoms' orbitals, made orthogonal by Löwdin's method, and our own script averages over energy, so counts and shares are approximate.", "A shell's centre is the mean energy of the middle 80% of its filled states, over all its element's atoms, and its marks are the means around their 10% and 90% points. Its count includes its share of the bonds, so a formally empty shell has one too.", "In our tests against measurement (in arXiv:1505.05245 and arXiv:2007.11150), r²SCAN put the d states of Zn and Cd 1.6 to 3.2 eV too high.", "Energies are from the Fermi level, and states are counted down to −17 eV. A shell may have gaps between its marks, so its centre is a mean and needn't be a level. Weight in a distant band can pull a mark far out, and the centre too.", "Densities of states are of both spins, and are converged to about 5%, except beside narrow peaks and in dips. Those at the Fermi level are averaged over about 0.1 eV, so beside a steep edge they take in its tail.", "The rest of the states lies in shells that aren't named, such as most elements' outer s, or in no orbital, as between the atoms. Most metals' empty p shells aren't projected on, so their neighbours' counts and shares take in part of that weight.", "The remaining notes are on the crystal's structure and ground state.", "r²SCAN can give a metal moments that are too large, or that the real one lacks, and can choose the wrong order."], "values": {"filled_shells": {"Ti 3d": {"electrons_per_atom": 3.0, "centre_eV": -1.25, "lower_mark_eV": -3.2, "upper_mark_eV": -0.3}, "Zn 3d": {"electrons_per_atom": 9.9, "centre_eV": -7.03, "lower_mark_eV": -7.1, "upper_mark_eV": -6.9}, "Ga 4s": {"electrons_per_atom": 1.2, "centre_eV": -7.04, "lower_mark_eV": -8.1, "upper_mark_eV": -4.5}, "Ga 4p": {"electrons_per_atom": 2.8, "centre_eV": -2.6, "lower_mark_eV": -4.4, "upper_mark_eV": -1.2}}, "states_at_the_fermi_level_per_eV_per_atom": 0.88, "mean_states_per_eV_per_atom_in_ranges_from_the_fermi_level": {"−1.5 to 0 eV": 1.07, "−0.3 to 0 eV": 0.95, "0 to 0.3 eV": 0.75, "0 to 1.5 eV": 0.94}, "shares_at_the_fermi_level_percent": {"Ti 3d": 86, "Ga 4p": 3, "the rest": 10}, "states_at_the_fermi_level_per_eV_per_atom_of_its_element": {"Ti 3d": 1.01, "Zn 3d": 0.019, "Ga 4s": 0.011, "Ga 4p": 0.16}}, "structure": {"cell": {"a": 4.027, "c": 11.965}, "sites": [["Ti", "1a", 0, 0, 0], ["Ti", "2e", 0, 0.5, 0.5], ["Ti", "2g", 0, 0, 0.3327], ["Ti", "4i", 0, 0.5, 0.167], ["Zn", "1c", 0.5, 0.5, 0], ["Ga", "2h", 0.5, 0.5, 0.3325]], "relaxed_in": "r²SCAN", "starting_structure": "a calculated one from the Alexandria database"}, "ground_state": {"method": "r²SCAN", "program": "our DFT code", "energy_above_hull_meV_per_atom": 10, "magnetic_order": "antiferromagnetic"}, "notes_on_the_results": {"notes": ["Within 1.5 eV of the Fermi level the density of states, per eV and atom and averaged over about 0.1 eV, is highest (1.59) at +0.75 eV. It stays above half of that from +0.28 to +1.08 eV. Within 1.5 eV of the Fermi level it is lowest (0.28) at +1.35 eV."]}, "run_times": {"this_property": ["Our DFT code, r²SCAN single point with density of states (24 atoms, 243 k-points, 768-point k-mesh for the density of states, spin-polarised): 59 s on 16 vCPUs (AMD EPYC)."]}}